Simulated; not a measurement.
{"material": "amorphous SiO₂/largely crystalline HfO₂ with an oxide layer of 50% Nb and 50% P", "family": "dipole layers between amorphous silica and largely crystalline hafnia", "design": {"dopant": "P", "codopant": "Nb", "share": 50}, "added_cations_1e14_per_cm2": {"Nb": 3.63, "P": 3.63}, "method": "Learned potentials made this structure. NEP89 quenched the two films, and PET-MAD relaxed them, and then, with every mass set to 25 u, melted the middle of the stack at 5000 K, held it at 3200 K for 4.5 ps, cooled it to 1400 K in 9 ps and then to 100 K, and relaxed it. r²SCAN at 500 eV (PAW, Γ point, dipole correction) then relaxed it for up to 12 steps, towards 0.12 eV/Å. Atoms tagged 0 stayed where the potentials put them, and those tagged 2 moved as one body. The undoped stacks' and crystalline oxides' values were calculated beforehand in the DFT code, with the same PAW files. A threshold shift is the vacuum step of a blank, which is the same stack with a layer of HfO₂, less this stack's. In trials with P alone, no chain of bonds joined the silica to the hafnia in 3 of 16 cells. The shift of such a cell is that of two separate faces with the oxide between them, and not of a bonded gate stack.", "check_against_measurements": "This method missed its check: for six elements, differences between mean shifts were 0.32 V off, where 0.25 was allowed and predicting no change gives 0.44. That supports a large change's direction, and not its size. The other quantities are unchecked. No measured shift was compared for Nb. No measured shift was compared for P.", "limits": "There is no silicon channel, gate metal or fixed charge, and the layer was put at the interface by hand. The potentials have no explicit long-range electrostatics. PET-MAD's energies favour large dipoles more than r²SCAN's do, so it probably exaggerates differences between layers. The slab's free faces can set its gap. The melt's height is fixed by an assumed volume for each oxide, which the added thickness mostly repeats.", "note": "This is one small glass. Its step scatters from glass to glass by 0.6 to 1.2 V, depending on the layer, so only the mean of many is a prediction. A state's shares are as the DFT code divides it among the atoms, and another division would give other shares.", "zero_of_the_shifts": "The blank only adds HfO₂ to HfO₂, which should shift nothing, yet its vacuum step lies 0.26 ± 0.05 V from that of the stack with no layer, for an unknown cause. So the zero of these shifts is unsure by about that much, and those from the blank were mostly more negative than the measured ones.", "threshold_shift_of_all_cells_V": {"mean": -0.368, "standard_error": 0.099, "cells": 125, "mean_from_the_stack_with_no_layer": -0.098}, "r2SCAN": {"vacuum_step_hafnia_less_silica_eV": -1.29, "slab_gap_eV": 3.665, "highest_filled_state_shares": {"O": 0.95, "Si": 0.0, "Hf": 0.05, "P": 0.0, "Nb": 0.0}, "lowest_empty_state_shares": {"O": 0.32, "Si": 0.0, "Hf": 0.03, "P": 0.01, "Nb": 0.63}, "threshold_shift_V": -0.337, "largest_force_left_eV_per_angstrom": 0.11, "dopants": {"Nb": {"effective_coordination_number": 4.4, "oxygen_bond_angstrom": 1.897, "share_of_its_oxygens_on_Si": 0.11, "share_of_its_oxygens_on_Hf": 0.72}, "P": {"effective_coordination_number": 3.95, "oxygen_bond_angstrom": 1.532, "share_of_its_oxygens_on_Si": 0.27, "share_of_its_oxygens_on_Hf": 0.53}}, "Si_O_Si_bridges": 43, "oxygens_on_one_Si": 10, "O_O_bonds": 0}, "structure_from_the_learned_potentials": {"cell_angstrom": [10.5, 10.5, 30.0], "elements": "O O O Si O Si Si Si O O O O O O Si O Si Si O O O O O O Si O Si O O Si Si Si O Si O O O Si Si O O O O O O O O Si O O O Si O Si O O O O O O Si O Si O Si O Si O Si O Si O O O O O O O Hf O O O O O O Hf Hf Hf O Hf O Hf O O Hf O O O O O O O O O O Hf O O Hf O O O O Hf O Hf Hf O O O O Hf O Hf O O Hf O O O Hf Hf O O Hf Hf Hf Hf O Hf Hf O O Hf P O O O O O O Nb O O P O P Nb O O Nb P O O O Nb O O O O O O", "tags": "1010001111111110011110001100010101011111001110111010111000000010011100001121121121221222111112221212112112221122111122222121122111112122222122211111111111111111111111111111", "positions_angstrom": [[3.264, 9.003, 10.503], [4.009, 0.845, 5.706], [1.962, 2.007, 11.42], [4.506, 9.771, 5.821], [3.148, 3.468, 6.173], [2.521, 4.906, 6.77], [5.802, 5.931, 9.315], [9.185, 2.974, 9.227], [4.272, 1.007, 10.9], [0.175, 5.915, 13.729], [1.466, 9.616, 12.293], [6.829, 7.874, 11.663], [2.084, 7.047, 12.058], [9.24, 7.38, 12.351], [7.197, 2.068, 14.699], [4.399, 2.02, 8.066], [7.486, 9.611, 6.012], [4.267, 3.712, 8.673], [7.565, 2.841, 13.3], [4.034, 3.002, 12.711], [4.912, 9.48, 12.401], [7.993, 0.663, 5.871], [10.472, 0.589, 6.256], [8.596, 8.468, 5.598], [4.55, 9.939, 10.89], [7.19, 5.817, 10.193], [9.773, 7.464, 6.154], [3.448, 8.718, 5.11], [9.188, 4.302, 8.283], [3.544, 2.367, 11.34], [3.411, 1.947, 6.769], [9.132, 6.041, 13.281], [0.634, 7.739, 5.264], [0.766, 3.06, 11.396], [2.069, 1.305, 7.427], [6.156, 5.512, 12.81], [2.559, 5.697, 14.159], [8.339, 8.44, 11.559], [1.528, 5.774, 12.866], [8.183, 2.925, 10.536], [2.666, 6.396, 6.062], [0.243, 10.16, 8.651], [8.895, 8.756, 10.061], [3.765, 3.462, 10.16], [1.378, 4.507, 11.878], [9.349, 5.873, 6.081], [5.727, 9.753, 9.793], [1.944, 8.415, 11.221], [0.859, 8.082, 10.089], [8.902, 1.745, 8.149], [5.683, 4.509, 8.522], [9.834, 4.478, 6.795], [4.864, 6.128, 10.671], [8.57, 3.274, 12.109], [0.181, 3.03, 9.88], [1.863, 9.152, 6.95], [10.144, 7.732, 7.731], [6.03, 9.548, 5.24], [9.42, 3.087, 5.99], [0.948, 4.583, 6.944], [9.185, 1.55, 6.549], [3.348, 5.159, 8.127], [6.281, 6.333, 11.487], [7.209, 9.273, 7.575], [2.166, 7.961, 5.836], [3.028, 0.7, 13.656], [10.234, 8.67, 9.092], [8.796, 4.865, 12.219], [1.078, 0.036, 7.311], [4.611, 9.432, 7.419], [5.838, 8.989, 8.373], [5.655, 7.423, 8.762], [0.634, 4.327, 21.256], [1.085, 5.469, 16.351], [1.764, 4.221, 24.838], [1.164, 1.002, 19.075], [5.024, 6.071, 19.536], [4.203, 0.712, 24.888], [1.314, 2.537, 20.695], [5.943, 3.93, 21.145], [1.799, 2.474, 22.881], [9.526, 0.33, 17.359], [1.763, 0.721, 24.834], [7.016, 7.715, 24.839], [8.49, 0.712, 20.835], [5.641, 4.215, 23.365], [0.392, 4.218, 23.362], [8.309, 5.964, 24.462], [6.074, 5.766, 16.874], [7.934, 2.71, 20.89], [8.397, 7.159, 20.555], [10.004, 5.891, 20.6], [4.407, 0.661, 18.863], [4.206, 4.214, 24.889], [5.64, 0.713, 23.366], [9.454, 0.717, 24.89], [5.01, 7.262, 14.65], [1.801, 9.466, 22.88], [7.457, 5.008, 18.853], [9.456, 4.216, 24.888], [9.925, 9.404, 19.785], [0.518, 7.567, 21.262], [9.772, 2.469, 23.072], [3.422, 1.469, 16.39], [6.946, 9.538, 19.374], [8.307, 9.464, 24.464], [9.777, 9.469, 23.075], [4.524, 2.464, 23.075], [5.034, 9.469, 20.055], [4.577, 8.62, 18.172], [7.051, 5.966, 22.879], [9.775, 5.966, 23.069], [5.288, 3.905, 15.068], [4.045, 2.428, 14.6], [1.886, 9.672, 17.153], [6.714, 5.875, 20.618], [8.306, 2.466, 24.465], [4.526, 9.463, 23.072], [7.052, 9.46, 22.881], [7.015, 4.218, 24.835], [1.765, 7.715, 24.832], [1.293, 9.358, 20.791], [1.802, 5.963, 22.876], [0.08, 9.552, 16.285], [2.317, 3.539, 15.3], [4.526, 5.964, 23.072], [0.39, 0.719, 23.365], [5.967, 7.916, 21.222], [3.08, 9.126, 20.282], [6.99, 2.443, 19.152], [8.001, 9.163, 20.876], [4.956, 2.382, 19.916], [9.457, 7.714, 24.885], [8.508, 4.618, 21.122], [0.393, 7.715, 23.36], [5.644, 7.713, 23.365], [3.057, 5.963, 24.461], [3.056, 2.465, 24.463], [4.206, 7.713, 24.889], [4.4, 6.679, 17.86], [3.057, 9.462, 24.463], [7.049, 2.464, 22.882], [7.013, 0.714, 24.835], [6.178, 5.618, 14.765], [8.184, 9.821, 14.091], [0.879, 10.372, 14.61], [4.697, 9.765, 15.918], [8.423, 9.811, 12.536], [5.47, 0.754, 21.175], [7.502, 2.929, 16.086], [8.145, 6.011, 14.544], [3.579, 10.432, 17.291], [0.663, 0.713, 21.369], [3.112, 2.929, 20.215], [0.918, 6.5, 17.576], [2.826, 8.812, 14.197], [2.048, 10.05, 13.692], [6.622, 3.948, 17.596], [2.269, 6.895, 18.127], [9.188, 8.992, 14.859], [4.86, 9.013, 14.241], [2.402, 5.01, 15.549], [8.282, 0.772, 14.615], [0.101, 7.646, 16.99], [10.043, 2.608, 12.372], [9.835, 0.753, 19.173], [4.955, 3.475, 18.11], [6.82, 9.222, 14.339], [5.765, 1.359, 14.599], [9.783, 2.603, 19.788], [3.54, 5.506, 16.381], [0.086, 5.798, 18.652]]}, "structure_after_r2SCAN": {"cell_angstrom": [10.5, 10.5, 30.0], "elements": "O O O Si O Si Si Si O O O O O O Si O Si Si O O O O O O Si O Si O O Si Si Si O Si O O O Si Si O O O O O O O O Si O O O Si O Si O O O O O O Si O Si O Si O Si O Si O Si O O O O O O O Hf O O O O O O Hf Hf Hf O Hf O Hf O O Hf O O O O O O O O O O Hf O O Hf O O O O Hf O Hf Hf O O O O Hf O Hf O O Hf O O O Hf Hf O O Hf Hf Hf Hf O Hf Hf O O Hf P O O O O O O Nb O O P O P Nb O O Nb P O O O Nb O O O O O O", "tags": "1010001111111110011110001100010101011111001110111010111000000010011100001121121121221222111112221212112112221122111122222121122111112122222122211111111111111111111111111111", "positions_angstrom": [[3.545, 8.926, 10.634], [4.009, 0.845, 5.706], [2.196, 1.883, 11.234], [4.506, 9.771, 5.821], [3.148, 3.468, 6.173], [2.521, 4.906, 6.77], [5.912, 5.952, 9.326], [9.266, 2.955, 9.201], [4.537, 0.978, 10.865], [0.538, 5.695, 13.741], [1.681, 9.417, 12.345], [7.16, 7.613, 11.846], [2.274, 6.872, 11.947], [9.624, 7.135, 12.309], [7.603, 1.75, 14.662], [4.399, 2.02, 8.066], [7.486, 9.611, 6.012], [4.32, 3.734, 8.658], [7.913, 2.552, 13.282], [4.241, 2.853, 12.716], [5.39, 9.509, 12.388], [7.993, 0.663, 5.871], [10.472, 0.589, 6.256], [8.596, 8.468, 5.598], [4.812, 9.916, 10.936], [7.374, 5.792, 10.067], [9.773, 7.464, 6.154], [3.448, 8.718, 5.11], [9.188, 4.302, 8.283], [3.764, 2.308, 11.302], [3.411, 1.947, 6.769], [9.498, 5.816, 13.266], [0.634, 7.739, 5.264], [0.975, 2.907, 11.246], [2.069, 1.305, 7.427], [6.588, 5.08, 12.688], [2.952, 5.38, 13.965], [8.654, 8.205, 11.623], [1.822, 5.567, 12.766], [8.332, 2.834, 10.542], [2.666, 6.396, 6.062], [0.243, 10.16, 8.651], [9.086, 8.597, 10.116], [3.972, 3.476, 10.187], [1.593, 4.34, 11.752], [9.349, 5.873, 6.081], [5.918, 9.723, 9.786], [2.17, 8.297, 11.2], [1.119, 8.112, 9.995], [8.902, 1.745, 8.149], [5.711, 4.569, 8.476], [9.834, 4.478, 6.795], [5.113, 6.07, 10.774], [8.848, 3.07, 12.084], [0.306, 2.969, 9.763], [1.863, 9.152, 6.95], [10.144, 7.732, 7.731], [6.03, 9.548, 5.24], [9.42, 3.087, 5.99], [0.948, 4.583, 6.944], [9.185, 1.55, 6.549], [3.348, 5.159, 8.127], [6.59, 6.104, 11.496], [7.209, 9.273, 7.575], [2.166, 7.961, 5.836], [3.342, 0.519, 13.526], [10.37, 8.632, 9.095], [9.162, 4.644, 12.207], [1.078, 0.036, 7.311], [4.611, 9.432, 7.419], [5.838, 8.989, 8.373], [5.655, 7.423, 8.762], [1.416, 3.818, 21.231], [1.71, 5.171, 16.272], [2.579, 3.698, 24.802], [2.032, 0.526, 19.046], [5.753, 5.643, 19.486], [5.018, 0.189, 24.852], [2.125, 2.039, 20.688], [6.704, 3.451, 21.127], [2.614, 1.951, 22.845], [10.236, -0.08, 17.412], [2.578, 0.198, 24.798], [7.831, 7.192, 24.803], [9.272, 0.2, 20.766], [6.456, 3.692, 23.329], [1.207, 3.694, 23.327], [9.124, 5.441, 24.427], [6.64, 5.35, 16.803], [8.701, 2.203, 20.836], [9.184, 6.653, 20.56], [10.769, 5.372, 20.592], [5.146, 0.208, 18.806], [5.021, 3.691, 24.853], [6.455, 0.19, 23.33], [10.268, 0.194, 24.854], [5.486, 6.988, 14.306], [2.616, 8.942, 22.844], [8.179, 4.659, 18.776], [10.271, 3.693, 24.852], [10.734, 8.89, 19.755], [1.325, 7.034, 21.228], [10.587, 1.946, 23.037], [3.899, 1.079, 16.362], [7.738, 8.976, 19.298], [9.122, 8.941, 24.428], [10.592, 8.946, 23.039], [5.339, 1.941, 23.039], [5.825, 8.998, 19.946], [5.285, 8.16, 18.106], [7.866, 5.443, 22.843], [10.59, 5.443, 23.033], [5.772, 3.515, 14.944], [4.469, 2.083, 14.528], [2.486, 9.186, 17.145], [7.453, 5.401, 20.568], [9.121, 1.943, 24.429], [5.34, 8.94, 23.036], [7.867, 8.937, 22.846], [7.83, 3.695, 24.799], [2.58, 7.192, 24.796], [2.097, 8.819, 20.773], [2.616, 5.44, 22.84], [0.663, 9.108, 16.311], [2.929, 3.292, 15.309], [5.341, 5.44, 23.036], [1.204, 0.196, 23.329], [6.758, 7.431, 21.184], [3.881, 8.61, 20.26], [7.726, 2.068, 19.106], [8.779, 8.641, 20.823], [5.718, 1.904, 19.87], [10.272, 7.191, 24.849], [9.261, 4.104, 21.033], [1.207, 7.192, 23.324], [6.459, 7.19, 23.329], [3.871, 5.44, 24.425], [3.87, 1.942, 24.428], [5.02, 7.19, 24.853], [5.021, 6.254, 17.848], [3.872, 8.939, 24.427], [7.864, 1.941, 22.846], [7.827, 0.191, 24.799], [6.531, 5.291, 14.662], [8.676, 9.545, 14.156], [1.406, 10.086, 14.73], [5.14, 9.336, 15.88], [8.834, 9.555, 12.597], [6.282, 0.258, 21.111], [7.99, 2.595, 16.027], [8.481, 5.784, 14.502], [4.126, 10.065, 17.278], [1.443, 0.188, 21.32], [3.903, 2.496, 20.221], [1.541, 6.075, 17.574], [3.325, 8.596, 14.03], [2.454, 9.809, 13.663], [7.263, 3.593, 17.571], [2.908, 6.43, 18.124], [9.717, 8.72, 14.876], [5.392, 8.775, 14.133], [2.984, 4.781, 15.394], [8.75, 0.506, 14.636], [0.678, 7.224, 17.082], [10.311, 2.364, 12.24], [10.684, 0.259, 19.204], [5.617, 3.059, 18.105], [7.329, 8.927, 14.445], [6.193, 0.977, 14.553], [10.585, 2.094, 19.808], [4.179, 5.407, 16.064], [0.777, 5.271, 18.62]]}, "run_times": ["melt and quench of 2 cells with the learned potential PET-MAD, 64 runs (172 atoms): 2,159 to 6,848 s each on 4 vCPUs (AMD EPYC, Intel Xeon).", "r²SCAN relaxation, 127 runs (172 atoms): 137 to 785 s each on 16 vCPUs (AMD EPYC, Intel Xeon).", "HSE06 single point, 4 runs (172 atoms): 536 to 922 s each on 16 vCPUs (AMD EPYC, Intel Xeon)."]}